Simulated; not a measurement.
{"formula": "Sr2Pt4SnGe3", "space_group": "P-4m2", "property": "orbital make-up of the electronic states", "method": {"name": "r²SCAN, with Löwdin's projections of the states", "program": "our DFT code", "known_error": "In our tests on 61 crystals, our DFT code and VASP agreed within 0.05 eV on a centre and 1 point on a share nine times in ten, but another choice of orbitals often changes a share by 10 to 60% of itself, and typically moves a centre by 0.1 eV, or by 0.3 for an early metal's d and 0.7 for a metal's p."}, "notes": ["Our DFT code projects the states on free atoms' orbitals, made orthogonal by Löwdin's method, and our own script averages over energy, so counts and shares are approximate.", "A shell's centre is the mean energy of the middle 80% of its filled states, over all its element's atoms, and its marks are the means around their 10% and 90% points. Its count includes its share of the bonds, so a formally empty shell has one too.", "Energies are from the Fermi level, and states are counted down to −12 eV, or −17 for Sn 5s, Sn 5p, Ge 4s and Ge 4p. A shell may have gaps between its marks, so its centre is a mean and needn't be a level. Weight in a distant band can pull a mark far out, and the centre too.", "Densities of states are of both spins, and are converged to about 5%, except beside narrow peaks and in dips. Those at the Fermi level are averaged over about 0.1 eV, so beside a steep edge they take in its tail.", "The rest of the states lies in shells that aren't named, such as most elements' outer s, or in no orbital, as between the atoms. Most metals' empty p shells aren't projected on, so their neighbours' counts and shares take in part of that weight.", "The empty d shell of Sr is projected on for the shares, and not for the counts.", "The d shell of Sr is wide enough to take in part of the neighbours' states, so its weight at the Fermi level can be too high.", "These states are calculated without spin–orbit coupling, which would split Pt 5d and Sn 5p."], "values": {"filled_shells": {"Pt 5d": {"electrons_per_atom": 9.1, "centre_eV": -3.64, "lower_mark_eV": -5.4, "upper_mark_eV": -1.9}, "Sn 5s": {"electrons_per_atom": 1.5, "centre_eV": -7.83, "lower_mark_eV": -10.6, "upper_mark_eV": -2.0}, "Sn 5p": {"electrons_per_atom": 2.8, "centre_eV": -3.53, "lower_mark_eV": -7.5, "upper_mark_eV": -0.5}, "Ge 4s": {"electrons_per_atom": 1.6, "centre_eV": -9.0, "lower_mark_eV": -10.7, "upper_mark_eV": -2.4}, "Ge 4p": {"electrons_per_atom": 3.0, "centre_eV": -3.7, "lower_mark_eV": -6.2, "upper_mark_eV": -0.5}}, "states_at_the_fermi_level_per_eV_per_atom": 0.41, "mean_states_per_eV_per_atom_in_ranges_from_the_fermi_level": {"−1.5 to 0 eV": 0.46, "−0.3 to 0 eV": 0.49, "0 to 0.3 eV": 0.38, "0 to 1.5 eV": 0.39}, "shares_at_the_fermi_level_percent": {"Ge 4p": 31, "Pt 5d": 29, "Sr 4d": 18, "Sn 5p": 9, "Ge 4s": 4, "Sn 5s": 1, "the rest": 9}, "states_at_the_fermi_level_per_eV_per_atom_of_its_element": {"Sr 4d": 0.37, "Pt 5d": 0.3, "Sn 5s": 0.053, "Sn 5p": 0.36, "Ge 4s": 0.049, "Ge 4p": 0.42}}, "structure": {"cell": {"a": 4.467, "c": 10.281}, "sites": [["Sr", "2g", 0, 0.5, 0.2443], ["Pt", "1a", 0, 0, 0], ["Pt", "1b", 0.5, 0.5, 0], ["Pt", "2g", 0, 0.5, 0.6375], ["Sn", "1c", 0.5, 0.5, 0.5], ["Ge", "1d", 0, 0, 0.5], ["Ge", "2g", 0, 0.5, 0.8808]], "relaxed_in": "r²SCAN", "starting_structure": "a calculated one from the Alexandria database"}, "ground_state": {"method": "r²SCAN", "program": "our DFT code", "energy_above_hull_meV_per_atom": 26, "magnetic_order": "none"}, "notes_on_the_results": {"notes": ["Within 1.5 eV of the Fermi level the density of states, per eV and atom and averaged over about 0.1 eV, is highest (0.64) at −0.65 eV. Within 1.5 eV of the Fermi level it is lowest (0.29) at the upper end of that range."]}, "run_times": {"this_property": ["Our DFT code, r²SCAN single point with density of states, 2 runs (10 atoms, 256 k-points, 1,575-point k-mesh for the density of states): 32 to 37 s each on 16 vCPUs (AMD EPYC).", "Of these, the runs added for the analysis of the shells (methods run: r²SCAN) used 8.5 vCPU-minutes.", "Of these, the runs added for the analysis of the Fermi level (methods run: r²SCAN) used 9.9 vCPU-minutes.", "A calculation may also rest on runs that weren't added for it."]}}